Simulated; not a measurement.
{"formula": "C12H14N2O7S", "space_group": "P-1", "property": "orbital make-up of the electronic states", "method": {"name": "r²SCAN+rVV10, with Löwdin's projections of the states", "program": "our DFT code", "known_error": "In our tests on 61 crystals, our DFT code and VASP agreed within 0.05 eV on a centre and 1 point on a share nine times in ten, but another choice of orbitals often changes a share by 10 to 60% of itself, and typically moves a centre by 0.1 eV, or by 0.3 for an early metal's d and 0.7 for a metal's p."}, "notes": ["Our DFT code projects the states on free atoms' orbitals, made orthogonal by Löwdin's method, and our own script averages over energy, so counts and shares are approximate.", "A shell's centre is the mean energy of the middle 80% of its filled states, over all its element's atoms, and its marks are the means around their 10% and 90% points. Its count includes its share of the bonds, so a formally empty shell has one too.", "Energies are from the valence-band top, and states are counted down to −12 eV. A shell may have gaps between its marks, so its centre is a mean and needn't be a level. Weight in a distant band can pull a mark far out, and the centre too.", "The shares of the highest filled and the lowest empty state are means over any states that are degenerate with them. Those within 0.3 eV can differ, since a flatter band nearby can outweigh that state.", "The rest of the states lies in shells that aren't named, such as most elements' outer s, or in no orbital, as between the atoms.", "The remaining notes are on the crystal's structure and ground state.", "In a crystal of molecules, the gap in r²SCAN+rVV10 was typically 35 to 45% narrower than by G₀W₀ in our tests."], "caution": "Some of these results are doubtful; see the notes after them.", "values": {"filled_shells": {"C 2p": {"electrons_per_atom": 2.6, "centre_eV": -5.53, "lower_mark_eV": -9.8, "upper_mark_eV": -1.6}, "H 1s": {"electrons_per_atom": 0.5, "centre_eV": -7.09, "lower_mark_eV": -10.3, "upper_mark_eV": -4.2}, "O 2p": {"electrons_per_atom": 4.8, "centre_eV": -4.4, "lower_mark_eV": -8.4, "upper_mark_eV": -1.9}, "N 2p": {"electrons_per_atom": 3.7, "centre_eV": -6.4, "lower_mark_eV": -10.6, "upper_mark_eV": -1.4}, "S 3p": {"electrons_per_atom": 1.5, "centre_eV": -7.51, "lower_mark_eV": -10.9, "upper_mark_eV": -5.1}}, "shares_within_0.3_eV_of_the_valence_band_top_percent": {"C 2p": 53, "N 2p": 45, "the rest": 2}, "shares_within_0.3_eV_of_the_conduction_band_bottom_percent": {"C 2p": 72, "N 2p": 23, "the rest": 5}, "shares_of_the_highest_filled_state_percent": {"C 2p": 52, "N 2p": 46, "the rest": 2}, "shares_of_the_lowest_empty_state_percent": {"C 2p": 70, "N 2p": 24, "H 1s": 1, "the rest": 5}}, "structure": {"cell": {"a": 6.946, "b": 8.349, "c": 12.105, "alpha": 78.61, "beta": 75.68, "gamma": 79.82}, "sites": [["C", "2i", 0.1522, -0.0014, 0.1011], ["C", "2i", 0.2233, 0.2506, 0.9814], ["C", "2i", 0.2196, 0.0331, 0.5849], ["C", "2i", 0.2293, 0.8371, 0.4529], ["C", "2i", 0.2386, 0.19, 0.6021], ["C", "2i", 0.2527, 0.9075, 0.0133], ["C", "2i", 0.2512, 0.0004, 0.4715], ["C", "2i", 0.2914, 0.3115, 0.5092], ["C", "2i", 0.3023, 0.1247, 0.3782], ["C", "2i", 0.3249, 0.1672, 0.8914], ["C", "2i", 0.3245, 0.2775, 0.3967], ["C", "2i", 0.3376, 0.9976, 0.9063], ["H", "2i", 0.0213, 0.4608, 0.2368], ["H", "2i", 0.0593, 0.2323, 0.1451], ["H", "2i", 0.0796, 0.9439, 0.1864], ["H", "2i", 0.195, 0.5646, 0.7639], ["H", "2i", 0.1632, 0.8166, 0.6463], ["H", "2i", 0.2012, 0.3829, 0.9764], ["H", "2i", 0.2109, 0.2149, 0.6896], ["H", "2i", 0.23, 0.6781, 0.1106], ["H", "2i", 0.2342, 0.7122, 0.3341], ["H", "2i", 0.3057, 0.4326, 0.5237], ["H", "2i", 0.3236, 0.1, 0.2914], ["H", "2i", 0.359, 0.6814, 0.9686], ["H", "2i", 0.3945, 0.2368, 0.8105], ["H", "2i", 0.4124, 0.9305, 0.836], ["O", "2i", 0.054, 0.5909, 0.8011], ["O", "2i", 0.169, 0.9179, 0.6769], ["O", "2i", 0.1869, 0.7235, 0.5328], ["O", "2i", 0.2065, 0.5574, 0.2797], ["O", "2i", 0.2578, 0.8233, 0.3431], ["O", "2i", 0.4358, 0.3562, 0.174], ["O", "2i", 0.4474, 0.4963, 0.7034], ["N", "2i", 0.1409, 0.1631, 0.0817], ["N", "2i", 0.2622, 0.7413, 0.0293], ["S", "2i", 0.3888, 0.4322, 0.2775]], "relaxed_in": "r²SCAN+rVV10", "starting_structure": "a measured one from the Crystallography Open Database"}, "ground_state": {"method": "r²SCAN+rVV10", "program": "our DFT code", "energy_above_hull_meV_per_atom": 175, "magnetic_order": "none"}, "notes_on_the_results": {"notes": ["What a shell has below the lowest energy that is counted, as in the 2s bands of N, O and F, is left out, so its count can be short. That limit may run through a band here, so the marks and centres of H 1s, N 2p and S 3p may depend on it.", "The remaining notes are on the crystal's structure and ground state.", "Its volume ends 6% smaller than in the measured structure from which it began. The calculation leaves out thermal and zero-point expansion."]}, "run_times": {"this_property": ["Our DFT code, r²SCAN+rVV10 single point with density of states (72 atoms, 36 k-points, 315-point k-mesh for the density of states): 2.1 min on 16 vCPUs (AMD EPYC)."]}}